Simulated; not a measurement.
{"formula": "Sr2WO5", "space_group": "C2/c", "property": "infrared spectrum", "method": {"name": "r²SCAN, from the harmonic vibrations at Γ and the Born charges", "program": "dft", "known_error": "In our tests of r²SCAN on 200 measured infrared and Raman lines of 41 crystals, half of the frequencies were within 1.6% and nine in ten within 7%, soft ones worst, but no intensity was compared with a measurement."}, "notes": ["By symmetry, the optical modes are 10Ag + 11Bg, seen in Raman spectra alone; and 12Au + 12Bu, seen in infrared spectra alone.", "Only a few kinds of bond are examined in naming a mode's motion, so it may also stretch others.", "The lines are at their harmonic, transverse frequencies, and a negative one is imaginary. Stability away from Γ wasn't calculated. Intensities are areas, averaged over directions and for a mole of the formula as it's written. A relative one has the largest as 100, and is null where symmetry forbids the line. Brackets give the direction of the field that is absorbed. Only the main shares of the kinetic energy are given.", "The values leave out spin–orbit coupling.", "The remaining notes are on the crystal's structure and ground state.", "The gap in r²SCAN is typically 20 to 30% too narrow, by our tests."], "caution": "Some of these results are doubtful; see the notes after them.", "structure": {"cell": {"a": 11.365, "b": 5.675, "c": 7.717, "beta": 109.68}, "sites": [["Sr", "8f", 0.172, 0.474, 0.3356], ["W", "4a", 0, 0, 0], ["O", "4e", 0, 0.0697, 0.25], ["O", "8f", 0.1267, 0.2361, 0.5881], ["O", "8f", 0.129, 0.2256, 0.0394]], "relaxed_in": "r²SCAN", "starting_structure": "a calculated one from the Alexandria database"}, "values": {"infrared_active_lines": 24, "strongest_line_cm-1": null, "as_calculated_for_the_unstable_structure": {"strongest_line_cm-1": null, "its_intensity_km_per_mol": null, "total_intensity_km_per_mol": 9793, "highest_polar_longitudinal_frequency_cm-1": 760, "lines": [{"frequency_cm-1": -182, "symmetry": "Bu (⊥ b)", "relative_intensity": 100, "raman_active": false, "kinetic_energy": "W 52%, O 39%"}, {"frequency_cm-1": 84, "symmetry": "Ag", "relative_intensity": null, "raman_active": true, "kinetic_energy": "Sr 67%, O 33%"}, {"frequency_cm-1": 95, "symmetry": "Au (∥ b)", "relative_intensity": 0, "raman_active": false, "kinetic_energy": "Sr 53%, W 33%"}, {"frequency_cm-1": 105, "symmetry": "Bg", "relative_intensity": null, "raman_active": true, "kinetic_energy": "Sr 92%"}, {"frequency_cm-1": 107, "symmetry": "Bu (⊥ b)", "relative_intensity": 0, "raman_active": false, "kinetic_energy": "Sr 85%"}, {"frequency_cm-1": 125, "symmetry": "Ag", "relative_intensity": null, "raman_active": true, "kinetic_energy": "Sr 90%"}, {"frequency_cm-1": 129, "symmetry": "Au (∥ b)", "relative_intensity": 8, "raman_active": false, "kinetic_energy": "Sr 51%, W 30%, O 19%"}, {"frequency_cm-1": 145, "symmetry": "Bu (⊥ b)", "relative_intensity": 3, "raman_active": false, "kinetic_energy": "W 67%, O 28%"}, {"frequency_cm-1": 148, "symmetry": "Au (∥ b)", "relative_intensity": 2, "raman_active": false, "kinetic_energy": "Sr 78%, W 15%"}, {"frequency_cm-1": 154, "symmetry": "Ag", "relative_intensity": null, "raman_active": true, "kinetic_energy": "Sr 78%, O 22%"}, {"frequency_cm-1": 162, "symmetry": "Bu (⊥ b)", "relative_intensity": 14, "raman_active": false, "kinetic_energy": "Sr 55%, W 29%, O 16%"}, {"frequency_cm-1": 165, "symmetry": "Bg", "relative_intensity": null, "raman_active": true, "kinetic_energy": "Sr 95%"}, {"frequency_cm-1": 173, "symmetry": "Bg", "relative_intensity": null, "raman_active": true, "kinetic_energy": "O 60%, Sr 40%"}, {"frequency_cm-1": 183, "symmetry": "Ag", "relative_intensity": null, "raman_active": true, "kinetic_energy": "O 67%, Sr 33%"}, {"frequency_cm-1": 186, "symmetry": "Bu (⊥ b)", "relative_intensity": 51, "raman_active": false, "kinetic_energy": "Sr 49%, O 39%"}, {"frequency_cm-1": 191, "symmetry": "Au (∥ b)", "relative_intensity": 0, "raman_active": false, "kinetic_energy": "Sr 48%, W 28%, O 24%"}, {"frequency_cm-1": 205, "symmetry": "Bg", "relative_intensity": null, "raman_active": true, "kinetic_energy": "Sr 55%, O 45%"}, {"frequency_cm-1": 220, "symmetry": "Au (∥ b)", "relative_intensity": 0, "raman_active": false, "kinetic_energy": "W 76%, O 15%"}, {"frequency_cm-1": 221, "symmetry": "Ag", "relative_intensity": null, "raman_active": true, "kinetic_energy": "O 73%, Sr 27%"}, {"frequency_cm-1": 233, "symmetry": "Bg", "relative_intensity": null, "raman_active": true, "kinetic_energy": "O 84%, Sr 16%"}, {"frequency_cm-1": 236, "symmetry": "Au (∥ b)", "relative_intensity": 0, "raman_active": false, "kinetic_energy": "O 93%"}, {"frequency_cm-1": 259, "symmetry": "Bu (⊥ b)", "relative_intensity": 6, "raman_active": false, "kinetic_energy": "O 88%"}, {"frequency_cm-1": 267, "symmetry": "Au (∥ b)", "relative_intensity": 11, "raman_active": false, "kinetic_energy": "O 87%"}, {"frequency_cm-1": 296, "symmetry": "Bu (⊥ b)", "relative_intensity": 21, "raman_active": false, "kinetic_energy": "O 88%"}, {"frequency_cm-1": 337, "symmetry": "Bu (⊥ b)", "relative_intensity": 12, "raman_active": false, "kinetic_energy": "O 92%"}, {"frequency_cm-1": 344, "symmetry": "Ag", "relative_intensity": null, "raman_active": true, "kinetic_energy": "O 97%"}, {"frequency_cm-1": 347, "symmetry": "Bg", "relative_intensity": null, "raman_active": true, "kinetic_energy": "O 100%"}, {"frequency_cm-1": 347, "symmetry": "Au (∥ b)", "relative_intensity": 9, "raman_active": false, "kinetic_energy": "O 66%, W 30%"}, {"frequency_cm-1": 373, "symmetry": "Bu (⊥ b)", "relative_intensity": 36, "raman_active": false, "kinetic_energy": "O 73%, W 26%"}, {"frequency_cm-1": 374, "symmetry": "Au (∥ b)", "relative_intensity": 22, "raman_active": false, "kinetic_energy": "O 84%, W 15%"}, {"frequency_cm-1": 424, "symmetry": "Au (∥ b)", "relative_intensity": 14, "raman_active": false, "kinetic_energy": "O 86%"}, {"frequency_cm-1": 428, "symmetry": "Ag", "relative_intensity": null, "raman_active": true, "kinetic_energy": "O 100%"}, {"frequency_cm-1": 442, "symmetry": "Bg", "relative_intensity": null, "raman_active": true, "kinetic_energy": "O 99%"}, {"frequency_cm-1": 465, "symmetry": "Ag", "relative_intensity": null, "raman_active": true, "kinetic_energy": "O 100%"}, {"frequency_cm-1": 475, "symmetry": "Bg", "relative_intensity": null, "raman_active": true, "kinetic_energy": "O 99%"}, {"frequency_cm-1": 526, "symmetry": "Bu (⊥ b)", "relative_intensity": 25, "raman_active": false, "kinetic_energy": "O 93%", "motion": "stretches W–O"}, {"frequency_cm-1": 534, "symmetry": "Au (∥ b)", "relative_intensity": 72, "raman_active": false, "kinetic_energy": "O 94%", "motion": "stretches W–O"}, {"frequency_cm-1": 587, "symmetry": "Bu (⊥ b)", "relative_intensity": 24, "raman_active": false, "kinetic_energy": "O 99%", "motion": "stretches W–O"}, {"frequency_cm-1": 598, "symmetry": "Bg", "relative_intensity": null, "raman_active": true, "kinetic_energy": "O 100%", "motion": "stretches W–O"}, {"frequency_cm-1": 602, "symmetry": "Au (∥ b)", "relative_intensity": 0, "raman_active": false, "kinetic_energy": "O 93%", "motion": "stretches W–O"}, {"frequency_cm-1": 605, "symmetry": "Ag", "relative_intensity": null, "raman_active": true, "kinetic_energy": "O 100%", "motion": "stretches W–O"}, {"frequency_cm-1": 620, "symmetry": "Bu (⊥ b)", "relative_intensity": 57, "raman_active": false, "kinetic_energy": "O 95%", "motion": "stretches W–O"}, {"frequency_cm-1": 656, "symmetry": "Bg", "relative_intensity": null, "raman_active": true, "kinetic_energy": "O 100%", "motion": "stretches W–O"}, {"frequency_cm-1": 797, "symmetry": "Ag", "relative_intensity": null, "raman_active": true, "kinetic_energy": "O 100%", "motion": "stretches W–O"}, {"frequency_cm-1": 881, "symmetry": "Bg", "relative_intensity": null, "raman_active": true, "kinetic_energy": "O 100%", "motion": "stretches W–O"}]}}, "ground_state": {"method": "r²SCAN", "program": "dft", "energy_above_hull_meV_per_atom": 64, "magnetic_order": "none"}, "notes_on_the_results": {"notes": ["The mode at 182i cm⁻¹ would give the strongest line if its frequency were real. No line or strength counts as a value, since the structure is unstable.", "The Born charges, as means over directions and each element's atoms, are 2.62 for Sr, 7.83 for W and −2.61 for O. A line's dipole needn't follow from the mean Born charges, since their principal values run from 6.65 to 9.66 for W and from −6.65 to −1.06 for O.", "An imaginary frequency means that in r²SCAN the crystal would distort along that vibration. Moving the atoms along the vibration at 182i cm⁻¹ would lower the space group to Cc.", "The remaining notes are on the crystal's structure and ground state.", "The crystal lies 64 meV per atom above another structure of this formula, one from our own calculations in space group C2/m.", "Another structure of this formula, one from the Materials Project in space group Pnma, lies 51 meV per atom below the crystal."]}, "run_times": {"this_property": ["r²SCAN DFPT Γ-point phonons, permittivity and Born charges with their ground state (16 atoms, 45 k-points, further k-points of its own for the field's response): 29 s on 16 vCPUs (AMD EPYC)."]}}